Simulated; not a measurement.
{"formula": "ZnGaAl5", "space_group": "P4/mmm", "property": "relaxed structure and formation energy", "method": {"name": "r²SCAN", "program": "dft", "known_error": "On alloys and other crystals with few anions or none in our tests, it missed measured formation enthalpies by 0.05 eV per atom and volumes by 1.5% on average. Its competing phases and elements may have used any of our builds. Put on one zero, their energies agreed within 0.13 meV per atom in nine of ten, but about one magnetic run in fifty ended in another state."}, "notes": ["A learned potential took the relaxation's first steps, and DFT finished it. No distortion of lower symmetry was looked for, except any that an order of spins or orbitals brings, so the crystal may be unstable against one.", "The hull is built from a list of measured and predicted phases of these elements, in the same method. Most of those were relaxed by a learned potential and then loosely by DFT, which in a few left the potential's cell as it was.", "The states at the Fermi level are averaged over about 0.1 eV.", "A label such as Al1 counts that element's sites, in the structure's order.", "The formation energy is relative to hcp Zn, α-Ga and fcc Al.", "Our list of phases has no other structure of this formula, so none was compared."], "values": {"formation_energy_eV_per_atom": 0.1, "energy_above_hull_meV_per_atom": 100, "cohesive_energy_eV_per_atom": 3.08, "band_gap_eV": 0.0, "states_at_fermi_level_per_eV_per_atom": 0.37, "unenhanced_sommerfeld_coefficient_mJ_per_K2_per_mol_of_atoms": 0.87, "density_g_per_cm3": 3.76, "volume_Å3_per_atom": 17.03, "magnetic_order": "none", "dimensions_of_bonding": 3, "is_polar": false, "nearest_neighbours_Å": {"Zn–Al": 2.62, "Ga–Al": 2.8}, "neighbours": {"Zn": "8 Al at 2.62 Å [cube]", "Ga": "12 Al (4 at 2.80 and 8 at 2.88 Å) [cuboctahedron]", "Al1": "4 Ga at 2.80 Å and 8 Al at 2.88 Å [cuboctahedron]", "Al2": "2 Zn at 2.62 Å, 6 Al (4 at 2.80 and 2 at 2.88 Å) and 2 Ga at 2.88 Å"}, "shortest_distances_of_other_pairs_Å": {"Zn–Ga": 3.81, "Zn–Zn": 3.95, "Ga–Ga": 3.95}, "lowest_mixture_of_other_formulas": [{"formula": "Al", "share_of_atoms": 0.714}, {"formula": "Ga", "share_of_atoms": 0.143}, {"formula": "Zn", "share_of_atoms": 0.143}], "energy_above_that_mixture_meV_per_atom": 100}, "structure": {"cell": {"a": 3.954, "c": 7.624}, "sites": [["Zn", "1a", 0, 0, 0], ["Ga", "1b", 0, 0, 0.5], ["Al", "1d", 0.5, 0.5, 0.5], ["Al", "4i", 0, 0.5, 0.2249]], "relaxed_in": "r²SCAN", "before_relaxation": {"source": "a calculated one from the Alexandria database", "space_group": "P4/mmm", "cell": {"a": 4.066, "c": 7.472}, "sites": [["Zn", "1a", 0, 0, 0], ["Ga", "1b", 0, 0, 0.5], ["Al", "1d", 0.5, 0.5, 0.5], ["Al", "4i", 0, 0.5, 0.2276]]}}, "notes_on_the_results": {"notes": ["No moments survive from a start with parallel spins."]}, "run_times": {"relaxation_and_ground_state": ["The learned potential PET-MAD, first guess at the structure, which DFT may not use (7 atoms): 17 s on 4 vCPUs (Intel Xeon).", "r²SCAN single point, 4 runs (7 atoms): from 7 s (294 k-points, light settings) to 11 s (294 k-points, spin-polarised, light settings) on 4 vCPUs (Intel Xeon), summing to 37 s.", "r²SCAN relaxation (7 atoms, 384 k-points, 6 steps): 14 s on 4 vCPUs (Intel Xeon).", "r²SCAN relaxation (7 atoms, 810 k-points, 4 steps): 6 s on 16 vCPUs (AMD EPYC).", "r²SCAN single point with band energies (7 atoms, 384 k-points, bands at 175 k-points): 10 s on 4 vCPUs (AMD EPYC).", "Together these used 6.8 vCPU-minutes."]}}